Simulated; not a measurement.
{"title": "A matched pair for the selective deposition of HfO₂: Hf(OtBu)₄, with Hacac as the inhibitor, on Cu(111) and on Si₃N₄", "precursor": "Hf(OtBu)₄ [tetrakis(tert-butoxo)hafnium]", "inhibitor": "Hacac [acetylacetone (enol)]", "co-reactant": "H₂O [water]", "series": ["Selective deposition: Hf(OtBu)₄ [tetrakis(tert-butoxo)hafnium], after each inhibitor, on two surfaces. The first is bare Cu(111), and the second is amorphous Si₃N₄ with 4.3 NH₂ and 4.3 NH per nm²"], "method": "Plane-wave PAW DFT, on periodic slabs. Learned potentials quenched any glass and proposed the poses and paths, and r²SCAN+rVV10 refined the lowest, so it gives the structures, bond lengths and charges. The other functionals' energies are single points on those structures, with hybrids only where the slab has a gap. A lower pose or path may exist, and only a few sorts of first reaction were searched. On a layer those were up to three sorts at what is left of the surface, and one attack on the inhibitor.", "known_errors": "Such calculations failed our test of whether they predict a measured selectivity. A kinetic rule, which we fixed beforehand, turned their energies into a call of growth on one surface, on the other, or with no selectivity. It was right for 22 of 50 published cases (44%), where always saying “no selectivity” is right for 25. Of the 25 selective cases it got 6 and had 3 backwards, and it called 9 of the other 25 selective. Where all the functionals agreed it was right for 19 of 38. On 24 further cases it got 11, as does that same guess. This tests the slabs, the energies and that rule together, and says nothing of any one energy's accuracy. The simpler comparisons of rates that are given here weren't tested themselves, and neither they nor the methods' agreement should be read as a forecast of whether or where a film grows. Each surface is one small, ideal patch, which is taken to stay as it is. A rate is that of the most reactive site that was found, however scarce, so a face with few such sites can seem as reactive as one with many. Steps, grain boundaries, dirt, later reactions, the precursor's decomposition in the gas and the growth of nuclei are left out, so a ratio of first steps' rates isn't a film's selectivity. This method's transition states missed our check against measurements: r²SCAN+rVV10 put 18 of 19, mostly of small molecules on silicon and metals, lower against the gas than experiments do, and was off by 0.38 eV on average (76% of their mean size, or 3.7 decades in a rate at 250 °C), and rev-vdW-DF2 by 0.30 eV (59%). A second check judged r²SCAN+rVV10's mean errors by pass marks that we fixed beforehand. Its measurements are mostly of small molecules, and its desorptions mostly of weakly bound ones, near 200 K. The 55 free-energy barriers to desorption from metals were 22% off, mostly too high, which passes, but is no better than guessing one value for all (rev-vdW-DF2 was 30% off, mostly too low, and misses). Without Au and Ag r²SCAN+rVV10's error is 32%, which would miss. The 31 on bare oxides and graphite were 18% off, which passes (rev-vdW-DF2 was 29% off, and misses). The 20 prefactors of desorption were 1.5 decades off, mostly too high, which only just passes, but is no better than guessing one value for all. The 16 free-energy barriers to a first reaction on metals were 26% off, mostly too low, which misses (rev-vdW-DF2 was 26% off, mostly too low, and misses). The 14 free-energy barriers to a layer's decomposition on metals were 51% off, mostly too high, which misses, and is no better than guessing one value for all (rev-vdW-DF2 was 50% off, and misses). The worst was four times too high, in a perfect layer that left its fragments no free site, and 3 more layers gave no value. The 10 chances that a precursor reacts at a collision were 4.2 decades off, too high in 8, which misses, and is no better than guessing one value for all (rev-vdW-DF2 was 4.0 decades off, too high in 8, and misses). About half of those references are our estimates from the dose that saturates a face, whereas the calculation is for its best site. The 12 chances that H₂ or CH₄ reacts at a collision with a metal were 1.6 decades off, too high in 12, which passes (rev-vdW-DF2 was 1.0 decades off, too high in 10, and passes). The 43 full layers' densities were 27% off, which misses. On metals the outcome was right for 42 of 43 molecules that react on heating, and 18 of 27 that leave whole, which misses. Another 5 of its slowest cases hadn't ended. No rate was checked for a precursor of Mo, Ru or Hf, on a native oxide, or for any precursor on a layer. The Si₃N₄ slab isn't in its lowest form. The values here count from the slab as it was prepared, unless they say otherwise.", "definitions": "Energies are electronic ones, in eV, with no zero-point term. A binding energy, a top and a reaction energy count from the surface and the molecule apart, and are negative where they lie lower. A reaction's top is its highest saddle, or what stands in for one, and its products may lie higher still. Its barrier is that top above the whole molecule's bound state, as it's given. No barrier was searched between that state and the gas or a path's start, so the desorption barrier is taken as the binding's size. A reaction's values are those of the site where its path was followed, and its product may lie lower at another. A table of the fastest reaction's rates takes each method's own fastest at each temperature. But on a layer each reaction's way in from the gas was followed too, and gives the top where it's the harder step. A layer's loss counts from the intact layer, with any co-reactant apart. It's that of one of the better-held molecules, so a weaker one may go sooner, and the last ones later. A method that has no value for it is given r²SCAN+rVV10's in the fates. Those and the uptakes are a freshly dosed layer's, before any co-reactant. A star marks what is bound to the surface, and ·H a molecule or ligand that has taken up a hydrogen.", "rates": {"about": "Rates are by transition-state theory, from each named method's energies on r²SCAN+rVV10's structures, with a value for each temperature. The spread is the range of the methods' logarithms. rev-vdW-DF2 and optB88-vdW are close kin, so their agreement shows little. Gases are ideal, with their translation, rigid rotation, symmetry number and spin. Calculated vibrations are r²SCAN+rVV10's harmonic ones, of the whole molecule and of the surface's light atoms that it engages. A small imaginary one counts as real, and any under 50 cm⁻¹ is raised to that. Estimated vibrations come from a rule of ours, which turns a gas's rigid motions into soft vibrations and is fitted to calculated ones, so their prefactors are only typical ones. On 919 calculated states, most of them outside that fit, it misses the free energy's thermal part by 12% on average (about 13-fold in a rate at 280 °C), and by far more with bulky ligands, so it's shifted to match a like calculated state where there is one. For a bulky precursor that is bonded or reacting on an insulator's layer, that shift instead comes from fits of ours to how tightly its structure is held, made on about 4,000 calculated states. With each face left out in turn, they miss those states' thermal part by 5% on average (about threefold in a rate at 250 °C). They're less sure in the most crowded states, and at a top that is no saddle. On a conductor's layer the same fits are used, and are less sure, since they were made on insulators. They're corrected there by half of their mean miss on the clean face, for that precursor or else for others. Every site is taken to cover 0.2 nm², to match the calculated one, to ignore its neighbours and to trap each molecule that strikes it while it's empty. Desorption follows from that by detailed balance. “At once” marks a constant over kT/h, about 10¹³ s⁻¹, where this theory fails and no spread is given. A reaction's rate is how fast an unreacted site is converted for good, if that were its only reaction. A product can fall back until its by-product leaves, or until a further step uses it up, which is assumed to take a second. Only the time that a site spends unreacted is counted, so a rate can exceed that step's. A layer's group that leaves as a molecule counts as lost only once it's in the gas. An H atom that splits off an arriving molecule on a metal is assumed not to return. The rate includes the wait for a molecule, so it can't exceed the collisions, and methods that all reach that limit may still differ on the barrier. Tunnelling, other conformers and a weakly bound molecule's free gliding are left out, so the spread isn't the whole error. These are single steps on an ideal face, and not rates of growth.", "celsius": [150, 250, 350], "pressures_Pa": {"precursor": 10, "inhibitor": 100, "co-reactant": 100}}, "surfaces": {"Cu(111)": {"is": "bare Cu(111)", "work_function_eV": {"r²SCAN+rVV10": 4.94}}, "Si₃N₄": {"is": "amorphous Si₃N₄ with 4.3 NH₂ and 4.3 NH per nm²", "note": "This is one patch of 1.2 nm² of one glass, whose sites differ from each other and from other patches'. Its top has tetrahedra that share an edge, which may be unusually reactive.", "slab's_band_edges_from_the_vacuum_eV": {"r²SCAN+rVV10": {"highest_filled": -4.53, "lowest_empty": -0.76}, "HSE06-D3(BJ)": {"highest_filled": -5.15, "lowest_empty": -0.75}}}}, "precursor_on_the_clean_surfaces": {"Cu(111)": {"cell": "1.48 nm², 108 atoms before the gas, 3×3 k-points and 540 eV", "whole_molecule": {"held_by": "4 bonds between its Hf and the face's Cu and 2 bonds between its O and the face's Cu", "shortest_distances_Å": {"its Hf to the face's Cu": 2.94, "its O to the face's Cu": 2.05}, "its_most_stretched_bond": "Hf–O, by 10%", "bader_charge_of_the_bound_molecule_e": -0.1, "binding_energy_eV": {"r²SCAN+rVV10": -1.62, "rev-vdW-DF2": -0.87, "optB88-vdW": -1.29, "spread": "0.75 eV (46%)"}, "vibrations": "calculated", "desorption": {"log10_prefactor_per_second_at_250_C": 22.0, "log10_rate_constant_per_second": {"r²SCAN+rVV10": [2.8, 6.5, 8.9], "rev-vdW-DF2": [11.7, "at once", "at once"], "optB88-vdW": [6.7, 9.7, 11.6], "spread": [8.9, null, null]}}}, "fastest_reaction_by_r²SCAN+rVV10_at_250_C": {"equation": "Hf(OtBu)₄ → Hf(OtBu)₃* + OtBu*", "doubts": ["Some of these results are doubtful; see the notes after them."], "sort": "scission of its Hf–OtBu bond", "lengths_at_its_top_Å": {"Hf–O, parting": 3.09}, "bader_charge_of_the_gas's_atoms_at_its_end_e": -0.12, "barrier_eV": {"r²SCAN+rVV10": 0.59, "rev-vdW-DF2": 0.52, "optB88-vdW": 0.53, "spread": "0.07 eV (12%)"}, "top_eV": {"r²SCAN+rVV10": -1.03, "rev-vdW-DF2": -0.35, "optB88-vdW": -0.76, "spread": "0.68 eV (66%)"}, "reaction_energy_eV": {"r²SCAN+rVV10": -1.97, "rev-vdW-DF2": -1.26, "optB88-vdW": -1.66, "spread": "0.71 eV (36%)"}, "vibrations": "calculated", "log10_prefactor_per_second_at_250_C": 13.8, "notes_on_the_results": {"doubts": ["By r²SCAN+rVV10 at 250 °C its product mostly falls back, so its rate rests on the assumed further step, and would be higher if that is quicker, as when its parts move apart on the metal or one of them desorbs.", "On its path the molecule comes near its periodic image, so the values include that contact.", "Its reaction energy is that of a lower form of the product, to which no way was calculated."]}}, "log10_rate_of_the_fastest_reaction_per_site_per_second": {"r²SCAN+rVV10": [4.1, 3.0, 0.1], "rev-vdW-DF2": [-1.0, -3.8, -5.7], "optB88-vdW": [3.6, 0.0, -2.5], "spread": [5.1, 6.8, 5.8]}, "other_reactions": [{"equation": "Hf(OtBu)₄ → C₁₆H₃₅HfO₄* + H*, by C–H scission", "doubts": ["Some of these results are doubtful; see the notes after them."], "r²SCAN+rVV10": {"top_eV": -0.35, "reaction_energy_eV": -1.03}, "notes_on_the_results": {"doubts": ["Its reaction energy is that of a lower form of the product, to which no way was calculated."]}}]}, "Si₃N₄": {"cell": "2.33 nm², 210 atoms before the gas, 1×1 k-points and 540 eV", "whole_molecule": {"held_by": "2 bonds between its Hf and the face's N and 1 hydrogen bond between its O and the face's H", "shortest_distances_Å": {"its Hf to the face's N": 2.39, "its O to the face's H": 1.94}, "its_most_stretched_bond": "Hf–O, by 8%", "bader_charge_of_the_bound_molecule_e": -0.11, "binding_energy_eV": {"r²SCAN+rVV10": -1.5, "rev-vdW-DF2": -1.13, "optB88-vdW": -1.64, "HSE06-D3(BJ)": -1.54, "ωB97M-V": -1.7, "spread": "0.57 eV (38%)"}, "vibrations": "calculated", "desorption": {"log10_prefactor_per_second_at_250_C": 24.1, "log10_rate_constant_per_second": {"r²SCAN+rVV10": [7.4, 10.6, 12.7], "rev-vdW-DF2": [11.8, "at once", "at once"], "optB88-vdW": [5.6, 9.2, 11.6], "HSE06-D3(BJ)": [6.9, 10.2, 12.4], "ωB97M-V": [5.0, 8.6, 11.1], "spread": [6.8, null, null]}}}, "fastest_reaction_by_r²SCAN+rVV10_at_250_C": {"equation": "N–H* + Hf(OtBu)₄ → N–Hf(OtBu)₃* + tBuOH", "sort": "exchange of its OtBu with the face's N–H", "lengths_at_its_top_Å": {"N–H, parting": 1.28, "H–O, forming": 1.25, "Hf–N, forming": 2.27}, "barrier_eV": {"r²SCAN+rVV10": 0.52, "rev-vdW-DF2": 0.48, "optB88-vdW": 0.52, "HSE06-D3(BJ)": 0.53, "ωB97M-V": 0.63, "spread": "0.15 eV (29%)"}, "top_eV": {"r²SCAN+rVV10": -0.98, "rev-vdW-DF2": -0.64, "optB88-vdW": -1.12, "HSE06-D3(BJ)": -1.01, "ωB97M-V": -1.07, "spread": "0.48 eV (49%)"}, "reaction_energy_with_the_by_product_in_the_gas_eV": {"r²SCAN+rVV10": -0.61, "rev-vdW-DF2": -0.39, "optB88-vdW": -0.69, "HSE06-D3(BJ)": -0.77, "ωB97M-V": -0.72, "spread": "0.38 eV (62%)"}, "desorption_barrier_of_the_by_product_eV": {"r²SCAN+rVV10": 0.7, "rev-vdW-DF2": 0.57, "optB88-vdW": 0.77, "HSE06-D3(BJ)": 0.62, "ωB97M-V": 0.8, "spread": "0.23 eV (33%)"}, "vibrations": "calculated", "log10_prefactor_per_second_at_250_C": 13.2}, "log10_rate_of_the_fastest_reaction_per_site_per_second": {"r²SCAN+rVV10": [4.0, 2.7, 1.1], "rev-vdW-DF2": [1.0, -0.6, -1.6], "optB88-vdW": [4.1, 3.7, 2.2], "HSE06-D3(BJ)": [4.1, 3.0, 1.4], "ωB97M-V": [4.1, 3.5, 1.9], "spread": [3.1, 4.3, 3.8]}}}, "inhibitor_on_the_clean_surfaces": {"Cu(111)": {"cell": "0.88 nm², 64 atoms before the gas, 4×4 k-points and 540 eV", "whole_molecule": {"held_by": "no bond or hydrogen bond, going by distances", "shortest_distances_Å": {"its O to the face's Cu": 2.33}, "bader_charge_of_the_bound_molecule_e": -0.06, "binding_energy_eV": {"r²SCAN+rVV10": -0.81, "rev-vdW-DF2": -0.54, "optB88-vdW": -0.69, "spread": "0.27 eV (33%)"}, "vibrations": "calculated", "desorption": {"log10_prefactor_per_second_at_250_C": 16.5, "log10_rate_constant_per_second": {"r²SCAN+rVV10": [7.9, 9.5, 10.6], "rev-vdW-DF2": [11.1, 12.2, 12.8], "optB88-vdW": [9.3, 10.7, 11.6], "spread": [3.2, 2.7, 2.2]}}}, "fastest_reaction_by_r²SCAN+rVV10_at_250_C": {"equation": "Hacac → acac* + H*, by O–H scission", "doubts": ["Some of these results are doubtful; see the notes after them."], "sort": "scission of its O–H bond", "lengths_at_its_top_Å": {"O–H, parting": 1.39}, "bader_charge_of_the_gas's_atoms_at_its_end_e": -1.04, "barrier_eV": {"r²SCAN+rVV10": 1.0, "rev-vdW-DF2": 1.08, "optB88-vdW": 1.11, "spread": "0.11 eV (11%)"}, "top_eV": {"r²SCAN+rVV10": 0.19, "rev-vdW-DF2": 0.54, "optB88-vdW": 0.42, "spread": "0.35 eV (184%)"}, "vibrations": "calculated", "log10_prefactor_per_second_at_250_C": 12.7, "notes_on_the_results": {"doubts": ["By r²SCAN+rVV10 at 250 °C its H could return within a second, so its rate holds only if that H is carried off.", "Its reaction energy is that of a lower form of the product, to which no way was calculated."]}}, "log10_rate_of_the_fastest_reaction_per_site_per_second": {"r²SCAN+rVV10": [0.5, 0.6, 0.8], "rev-vdW-DF2": [-3.7, -2.8, -2.1], "optB88-vdW": [-2.2, -1.6, -1.1], "spread": [4.2, 3.4, 2.9]}, "other_reactions": [{"equation": "Hacac → C₅H₇O₂* + H*, by C–H scission", "r²SCAN+rVV10": {"top_eV": 0.07}}]}, "Si₃N₄": {"cell": "1.16 nm², 105 atoms before the gas, 1×1 k-points and 540 eV", "whole_molecule": {"held_by": "2 hydrogen bonds between its O and the face's H", "shortest_distances_Å": {"its O to the face's H": 2.11}, "bader_charge_of_the_bound_molecule_e": 0.0, "binding_energy_eV": {"r²SCAN+rVV10": -0.72, "rev-vdW-DF2": -0.67, "optB88-vdW": -0.85, "HSE06-D3(BJ)": -0.76, "ωB97M-V": -0.76, "spread": "0.18 eV (25%)"}, "vibrations": "calculated", "desorption": {"log10_prefactor_per_second_at_250_C": 17.4, "log10_rate_constant_per_second": {"r²SCAN+rVV10": [10.2, 11.6, 12.5], "rev-vdW-DF2": [10.8, 12.0, 12.9], "optB88-vdW": [8.6, 10.3, 11.4], "HSE06-D3(BJ)": [9.7, 11.2, 12.2], "ωB97M-V": [9.6, 11.1, 12.1], "spread": [2.2, 1.7, 1.5]}}}, "fastest_reaction_by_r²SCAN+rVV10_at_250_C": {"equation": "NH₂* + Hacac → acac* + NH₃ (one of its paths)", "doubts": ["Its top is the highest structure on the lowest way through all that DFT's search calculated, and may be no true saddle.", "Some of these results are doubtful; see the notes after them."], "sort": "condensation of its O–H with the face's N–H group", "lengths_at_its_top_Å": {"O–H, parting": 1.83, "H–N, forming": 1.02, "Si–O, forming": 1.73}, "barrier_eV": {"r²SCAN+rVV10": 1.0, "rev-vdW-DF2": 1.08, "optB88-vdW": 1.03, "HSE06-D3(BJ)": 1.06, "ωB97M-V": 0.92, "spread": "0.16 eV (16%)"}, "top_eV": {"r²SCAN+rVV10": 0.28, "rev-vdW-DF2": 0.41, "optB88-vdW": 0.19, "HSE06-D3(BJ)": 0.3, "ωB97M-V": 0.15, "spread": "0.26 eV (93%)"}, "reaction_energy_with_the_by_product_in_the_gas_eV": {"r²SCAN+rVV10": -0.43, "rev-vdW-DF2": -0.37, "optB88-vdW": -0.56, "HSE06-D3(BJ)": -0.5, "ωB97M-V": -0.58, "spread": "0.21 eV (49%)"}, "vibrations": "calculated", "log10_prefactor_per_second_at_250_C": 11.9, "notes_on_the_results": {"doubts": ["An approximate top stands in for its transition state, so its rate is rough."]}}, "log10_rate_of_the_fastest_reaction_per_site_per_second": {"r²SCAN+rVV10": [-5.2, -4.3, -3.7], "rev-vdW-DF2": [-6.7, -5.5, -4.7], "optB88-vdW": [-4.1, -3.4, -2.9], "HSE06-D3(BJ)": [-5.5, -4.5, -3.8], "ωB97M-V": [-3.7, -3.1, -2.6], "spread": [3.0, 2.4, 2.1]}, "other_reactions": [{"equation": "Hacac → acac* + H*, by O–H scission, opening one of the face's Si–N bonds", "r²SCAN+rVV10": {"top_eV": -0.42}, "notes_on_the_results": {"doubts": ["At 250 °C its product mostly falls back."]}}, {"equation": "NH₂* + Hacac → acac* + NH₃ (one of its paths)", "r²SCAN+rVV10": {"reaction_energy_with_the_by_product_in_the_gas_eV": -0.04, "the_same_with_the_product_settled_to_a_lower_form_which_the_rates_do_not_use_eV": -0.2}}]}}, "inhibitor_layers": {"Cu(111)": {"form": "a layer of C₅H₇O₂ from Hacac, held by O–Cu bonds (Hacac → C₅H₇O₂* + ½ H₂)", "molecules_in_the_cell": 4, "molecules_per_nm2": 2.7, "height_Å": 4.5, "bonds_to_the_face": {"O–Cu": {"for_each_molecule": 3.8, "mean_Å": 2.13}}, "share_of_the_face_hidden_from_above": 0.86, "widest_opening_from_above_Å": 1.4, "widest_opening_with_one_missing_Å": 4.9, "energy_of_adding_the_first_eV": {"r²SCAN+rVV10": -0.77, "rev-vdW-DF2": -0.24, "optB88-vdW": -0.4, "spread": "0.53 eV (69%)"}, "loss_by_H₂O": {"equation": "C₅H₇O₂* + H₂O → Hacac + OH*", "doubts": ["An estimate of a top's vibrations is raised by 0.13 eV at 500 K, which is the median excess of the calculated ones in like losses.", "Some of these results are doubtful; see the notes after them."], "top_eV": {"r²SCAN+rVV10": -0.08, "rev-vdW-DF2": -0.04, "optB88-vdW": -0.05, "spread": "0.04 eV"}, "reaction_energy_with_the_by_product_in_the_gas_eV": {"r²SCAN+rVV10": 0.63, "rev-vdW-DF2": 0.44, "optB88-vdW": 0.67, "spread": "0.23 eV (37%)"}, "vibrations": "calculated and estimated", "log10_rate_per_molecule_per_second": {"r²SCAN+rVV10": [-0.1, 1.2, 2.0], "rev-vdW-DF2": [1.9, 2.4, 2.6], "optB88-vdW": [-0.7, 0.8, 1.7], "spread": [2.6, 1.6, 0.9]}, "notes_on_the_results": {"doubts": ["A constrained structure stands in for its transition state, so its rate is rough.", "This is of H₂O's binding. The face has rearranged under the bound molecule, in that 2 of its Cu–O bonds parted. The binding includes that, and no barrier to it was searched for."]}}}, "Si₃N₄": {"form": "a layer of C₅H₇O₂ from Hacac, held by O–Si bonds, in place of some of the face's NH₂ (Hacac + NH₂* → C₅H₇O₂* + NH₃)", "molecules_in_the_cell": 4, "molecules_per_nm2": 3.4, "height_Å": 4.0, "bonds_to_the_face": {"O–Si": {"for_each_molecule": 1.0, "mean_Å": 1.68}}, "hydrogen_bonds": {"the face's N–H to its O": {"for_each_molecule": 1.0, "mean_Å": 2.02}}, "share_of_the_face_hidden_from_above": 0.93, "widest_opening_from_above_Å": 1.2, "widest_opening_with_one_missing_Å": 3.9, "face's_protons_left_in_the_cell": {"N–H": 7}, "energy_of_adding_the_first_eV": {"r²SCAN+rVV10": -0.43, "rev-vdW-DF2": -0.37, "optB88-vdW": -0.56, "HSE06-D3(BJ)": -0.5, "ωB97M-V": -0.58, "spread": "0.21 eV (49%)"}, "notes_on_the_results": {"doubts": ["By r²SCAN+rVV10 this form wouldn't be taken up in 100 s at 100 Pa and then stay for a second, between 100 and 300 °C, so the layer may not form."]}}}, "precursor_on_a_full_layer": {"Cu(111)": {"cell": "1.48 nm², with 164 atoms in the slab and its layer, 2×2 k-points and a cutoff of 540 eV", "doubts": ["Some of these results are doubtful; see the notes after them."], "whole_molecule": {"held_by": "no bond or hydrogen bond, going by distances", "shortest_distances_Å": {"its H to the face's Cu": 2.69}, "height_of_its_Hf_above_the_undisturbed_layer's_highest_heavy_atom_Å": 2.8, "bader_charge_of_the_bound_molecule_e": -0.04, "binding_energy_eV": {"r²SCAN+rVV10": -0.76, "rev-vdW-DF2": -0.52, "optB88-vdW": -1.08, "spread": "0.56 eV (74%)"}, "vibrations": "estimated", "desorption": {"log10_rate_constant_per_second": {"r²SCAN+rVV10": ["at once", "at once", "at once"], "rev-vdW-DF2": ["at once", "at once", "at once"], "optB88-vdW": [9.3, 11.6, 13.0]}}}, "fastest_reaction_by_r²SCAN+rVV10_at_250_C": {"equation": "Hf(OtBu)₄ → C₁₆H₃₅HfO₄* + H*, by C–H scission", "doubts": ["Some of these results are doubtful; see the notes after them."], "sort": "scission of one of its C–H bonds", "lengths_at_its_top_Å": {"C–H, parting": 1.74}, "barrier_eV": {"r²SCAN+rVV10": 1.49, "rev-vdW-DF2": 1.58, "optB88-vdW": 1.69, "spread": "0.20 eV (13%)"}, "top_eV": {"r²SCAN+rVV10": 0.73, "rev-vdW-DF2": 1.06, "optB88-vdW": 0.62, "spread": "0.44 eV (60%)"}, "reaction_energy_eV": {"r²SCAN+rVV10": -0.13, "rev-vdW-DF2": 0.24, "optB88-vdW": -0.25, "spread": "0.49 eV (377%)"}, "vibrations": "estimated", "log10_prefactor_per_second_at_250_C": 12.5, "notes_on_the_results": {"doubts": ["By r²SCAN+rVV10 at 250 °C its H could return within a second, so its rate holds only if that H is carried off.", "The search moved inhibitors by up to 3.0 Å across the face, and the energies include that. No barrier to those moves was calculated, so the layer may block more than this shows."]}}, "log10_rate_of_the_fastest_reaction_per_site_per_second": {"r²SCAN+rVV10": [-12.1, -10.7, -9.7], "rev-vdW-DF2": [-16.0, -13.8, -12.3], "optB88-vdW": [-9.1, -8.6, -8.2], "spread": [6.9, 5.2, 4.1]}, "other_reactions": [{"equation": "Hf(OtBu)₄ → Hf(OtBu)₃* + OtBu*", "doubts": ["Some of these results are doubtful; see the notes after them."], "r²SCAN+rVV10": {"top_eV": 1.12, "reaction_energy_eV": -0.17}, "notes_on_the_results": {"doubts": ["Its saddle wasn't followed down to the reactants and the products.", "The search moved inhibitors by up to 3.5 Å across the face, and the energies include that. No barrier to those moves was calculated, so the layer may block more than this shows."]}}], "notes_on_the_results": {"doubts": ["The search moved inhibitors by up to 3.4 Å across the face, and the energies include that. No barrier to those moves was calculated, so the layer may block more than this shows."]}}, "Si₃N₄": "It isn't given here, since this layer isn't shown to stay at any of these temperatures, by any of the methods."}, "precursor_on_a_layer_with_one_molecule_missing": {"Cu(111)": {"cell": "1.48 nm², with 150 atoms in the slab and its layer, 2×2 k-points and a cutoff of 540 eV", "doubts": ["Some of these results are doubtful; see the notes after them."], "not_searched": ["The products of an attack at the O that anchors the inhibitor, with a ligand going to the face's Cu didn't keep their bonds as DFT relaxed them."], "whole_molecule": {"held_by": "no bond or hydrogen bond, going by distances", "shortest_distances_Å": {"its Hf to an inhibitor's H": 3.2}, "height_of_its_Hf_above_the_undisturbed_layer's_highest_heavy_atom_Å": 3.2, "bader_charge_of_the_bound_molecule_e": -0.04, "binding_energy_eV": {"r²SCAN+rVV10": -1.06, "rev-vdW-DF2": -0.89, "optB88-vdW": -1.35, "spread": "0.46 eV (43%)"}, "vibrations": "estimated", "desorption": {"log10_prefactor_per_second_at_250_C": 20.8, "log10_rate_constant_per_second": {"r²SCAN+rVV10": [9.6, 11.8, "at once"], "rev-vdW-DF2": [11.5, "at once", "at once"], "optB88-vdW": [6.1, 8.9, 10.8], "spread": [5.4, null, null]}}}, "fastest_reaction_by_r²SCAN+rVV10_at_250_C": {"equation": "Hf(OtBu)₄ → Hf(OtBu)₃* + OtBu*", "doubts": ["Some of these results are doubtful; see the notes after them."], "sort": "scission of its Hf–OtBu bond", "lengths_at_its_top_Å": {"Hf–O, parting": 3.2}, "barrier_eV": {"r²SCAN+rVV10": 0.83, "rev-vdW-DF2": 0.93, "optB88-vdW": 0.73, "spread": "0.20 eV (24%)"}, "top_eV": {"r²SCAN+rVV10": -0.23, "rev-vdW-DF2": 0.04, "optB88-vdW": -0.62, "spread": "0.66 eV (287%)"}, "vibrations": "estimated", "log10_prefactor_per_second_at_250_C": 10.5, "notes_on_the_results": {"doubts": ["Its saddle wasn't followed down to the reactants and the products.", "Its product is a neutral HfC₁₇H₃₄O₅ with no bond to the face or the layer, which could desorb. That wasn't calculated, so its rate isn't that of anything's staying, and leaves out any escape before that product falls back.", "The search moved inhibitors by up to 3.6 Å across the face, and the energies include that. No barrier to those moves was calculated, so the layer may block more than this shows.", "Other bonds changed too, or an inhibitor was pushed up, and the energies include that."]}}, "log10_rate_of_the_fastest_reaction_per_site_per_second": {"r²SCAN+rVV10": [-4.1, -4.6, -4.9], "rev-vdW-DF2": [-7.3, -7.2, -7.1], "optB88-vdW": [0.6, -0.8, -1.7], "spread": [7.9, 6.4, 5.4]}, "other_reactions": [{"equation": "Hf(OtBu)₄ → C₁₆H₃₅HfO₄* + H*, by C–H scission", "doubts": ["Some of these results are doubtful; see the notes after them."], "r²SCAN+rVV10": {"top_eV": 0.46}, "notes_on_the_results": {"doubts": ["The search moved inhibitors by up to 4.5 Å across the face, and the energies include that. No barrier to those moves was calculated, so the layer may block more than this shows."]}}], "notes_on_the_results": {"doubts": ["The search moved inhibitors by up to 2.7 Å across the face, and the energies include that. No barrier to those moves was calculated, so the layer may block more than this shows."]}}, "Si₃N₄": "It isn't given here, since this layer isn't shown to stay at any of these temperatures, by any of the methods."}, "comparison": {"about": "These are calculated steps on ideal slabs, and no forecast of whether or where a film grows, even where the methods agree. A rule that we built on such steps called 22 of 50 published cases of selective deposition rightly (44%), where always saying “no selectivity” gets 25. What follows comes from the same states as the rates above. The precursor's uptake is how often an empty site gains it for at least a second. Where the bound molecule stays that long, every collision is assumed to count, less any that a calculated saddle before that state turns back. Otherwise it's the collisions times the chance of its likeliest reaction that leaves its central atom there. It has a range where a product can fall back or carry that atom off, or where the whole molecule, if it ignored its neighbours, would fill most sites but leaves within a second, as the further step that uses that state up takes a second or no time. Where r²SCAN+rVV10 has a by-product leave within that second, its calculated exit is the further step, and gives no range. By our own criterion the inhibitor stays where a lone molecule takes the layer's form within 100 s at 100 Pa, and then can't return to the gas within a second. A form that loses an H to a metal, or an acidic one to a bare metallic nitride's N or a metal's adsorbed O (whose hop to the metal is assumed), stays instead unless it's over 0.2 eV uphill in free energy, with that H adsorbed or gone as H₂ at 0.1 Pa, and always where we lack the H's energy. The layer is then taken to be complete, unless heat removes one of its molecules, or takes one over the top of a scission on a metal (other than a β hydrogen's), within a second, which may only thin it, and the precursor then has no rate. Nor has it where a form that wouldn't last crosses such a top, or loses one of two fragments other than H, sooner than it returns to the gas. Otherwise, where no form stays the surface is taken to be clean, though a few molecules may still break there, and where only another form does, whose layer wasn't calculated, the precursor has no rate. A layer is full by our own cut-off on what a further molecule gains, and a missing molecule's site is as it was before the inhibitor came. Further bonds, cross-links and reactions of a molecule's leftover ligands are left out, and only a few sorts of loss were searched. A form that has given off a by-product is assumed not to return, though on a hydroxylated oxide it might, by taking a neighbouring OH's proton.", "the_inhibitor's_fate": {"Cu(111)": {"note": "These leave out its decomposition, which has no calculated rate.", "r²SCAN+rVV10": ["stays unless it decomposes", "stays unless it decomposes", "stays unless it decomposes"], "rev-vdW-DF2": ["doesn't stay", "doesn't stay", "doesn't stay"], "optB88-vdW": ["reacts too slowly to stay", "stays only if its by-product can't return", "doesn't stay"]}, "Si₃N₄": {"r²SCAN+rVV10": ["reacts too slowly to stay", "reacts too slowly to stay", "reacts too slowly to stay"], "rev-vdW-DF2": ["reacts too slowly to stay", "reacts too slowly to stay", "reacts too slowly to stay"], "optB88-vdW": ["reacts too slowly to stay", "reacts too slowly to stay", "reacts too slowly to stay"], "HSE06-D3(BJ)": ["reacts too slowly to stay", "reacts too slowly to stay", "reacts too slowly to stay"], "ωB97M-V": ["reacts too slowly to stay", "reacts too slowly to stay", "reacts too slowly to stay"]}}, "log10_of_the_precursor's_uptake_on_Cu(111)_over_that_on_Si₃N₄": {"without the inhibitor": {"r²SCAN+rVV10": [0.0, 0.4, "-1.1 to 2.6"], "rev-vdW-DF2": [-2.0, "-3.2 to -0.3", "-4.1 to 0.2"], "optB88-vdW": [-0.5, "-3.7 to -0.7", "-4.7 to -0.3"], "spread": [2.0, 4.1, 3.6]}}, "at_250_C": {"the inhibitor": "By r²SCAN+rVV10, on Cu(111) the inhibitor stays unless it decomposes, and on Si₃N₄ it reacts too slowly to stay. On Cu(111) the layer's form lasts only if the H that it loses is carried off. On Cu(111) H₂O removes a better-held molecule of the layer in very roughly 10^-1 s (C₅H₇O₂* + H₂O → Hacac + OH*, +0.6 eV). What that leaves can differ from the calculated gap. On Cu(111) no rate is given for the layer's loss by heat. On Si₃N₄ the inhibitor would react in about 10^4.3 s, so a longer dose or a slightly lower barrier would leave some of it. On Si₃N₄ the inhibitor's own barrier is rough, as its top is no saddle. By rev-vdW-DF2, on Cu(111) it doesn't stay.", "without the inhibitor": "By r²SCAN+rVV10, on Cu(111) the precursor is taken up by reacting (Hf(OtBu)₄ → Hf(OtBu)₃* + OtBu*), at about 10^3 s⁻¹. On Si₃N₄ the precursor is taken up by reacting (N–H* + Hf(OtBu)₄ → N–Hf(OtBu)₃* + tBuOH), at about 10^3 s⁻¹. Its calculated uptake is within tenfold on the two by r²SCAN+rVV10, but left undecided between the two by rev-vdW-DF2 and optB88-vdW. It's over 1 s⁻¹ on both by r²SCAN+rVV10 and optB88-vdW."}}, "run_times": {"about": "Measured hours of all the calculations that this pair draws on, most of which other records share. A card is a GPU.", "programs": ["dft", "dft", "PET-MAD-S 1.6.0", "dft-python", "simple-dftd3 1.7"], "r²SCAN+rVV10": {"core_hours": 3894.45}, "rev-vdW-DF2": {"core_hours": 294.01}, "optB88-vdW": {"core_hours": 356.81}, "HSE06-D3(BJ)": {"core_hours": 1.19, "card_hours": 0.14}, "ωB97M-V": {"core_hours": 2.97, "card_hours": 0.29}, "searches, and other runs": {"core_hours": 1136.99, "card_hours": 0.34}}}